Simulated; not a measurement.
{"formula": "MgNbMn4", "space_group": "F-43m", "property": "magnetic ordering temperature, exchange couplings and magnons", "method": {"name": "r²SCAN linear response, with a classical Monte Carlo", "program": "The DFT code and UppASD 6.0.2"}, "notes": ["The spins are turned slightly, with all the electrons free to relax, and the energy is mapped on E = −Σ J e·e over pairs of unit vectors, so a positive J favours parallel spins.", "The model leaves out anisotropy, which can hold a collinear order against a small gain.", "The Curie–Weiss temperature is much rougher than an ordering temperature, and can have the wrong sign where couplings compete.", "A coupling's neighbours are the number of such pairs that an atom of its first site has, on average.", "The remaining notes are on the crystal's structure and ground state.", "r²SCAN can give a metal moments that are too large, or that the real one lacks, and can choose the wrong order."], "caution": "Some of these results are doubtful; see the notes after them.", "structure": {"cell": {"a": 7.04}, "sites": [["Mg", "4a", 0, 0, 0], ["Nb", "4c", 0.25, 0.25, 0.25], ["Mn", "16e", 0.6257, 0.6257, 0.6257]], "relaxed_in": "r²SCAN", "starting_structure": "a calculated one from the Alexandria database"}, "values": {"neel_temperature_K": null, "mean_field_temperature_K": null, "curie_weiss_temperature_K": -1420, "model_keeps_the_order": false, "magnon_bandwidth_meV": null, "mean_spins_with_what_they_induce_μB": {"Mn": 2.28}, "chief_couplings": [{"pair": "Mn–Mn", "distance_Å": 2.48, "neighbours": 3, "spins": "67% opposed", "J_meV": -121.2}, {"pair": "Mn–Mn", "distance_Å": 2.5, "neighbours": 1, "spins": "parallel", "J_meV": -125.1}, {"pair": "Mn–Mn", "distance_Å": 2.5, "neighbours": 2, "spins": "parallel", "J_meV": 8.1}, {"pair": "Mn–Mn", "distance_Å": 4.31, "neighbours": 4, "spins": "opposed", "J_meV": -9.8}, {"pair": "Mn–Mn", "distance_Å": 4.31, "neighbours": 4, "spins": "opposed", "J_meV": 4.5}, {"pair": "Mn–Mn", "distance_Å": 4.31, "neighbours": 4, "spins": "parallel", "J_meV": 1.8}, {"pair": "Mn–Mn", "distance_Å": 4.98, "neighbours": 2, "spins": "parallel", "J_meV": 34.5}, {"pair": "Mn–Mn", "distance_Å": 4.98, "neighbours": 10, "spins": "80% opposed", "J_meV": -5.3}, {"pair": "Mn–Mn", "distance_Å": 5.57, "neighbours": 12, "spins": "33% opposed", "J_meV": {"from": -3.6, "to": 5.0}}, {"pair": "Mn–Mn", "distance_Å": 6.59, "neighbours": 4, "spins": "opposed", "J_meV": 4.8}, {"pair": "Mn–Mn", "distance_Å": 6.59, "neighbours": 8, "spins": "half opposed", "J_meV": 2.5}]}, "ground_state": {"method": "r²SCAN", "program": "dft", "energy_above_hull_meV_per_atom": 109, "magnetic_order": "antiferromagnetic"}, "notes_on_the_results": {"notes": ["In this calculation it is a metal.", "All of one atom's couplings add up to: Mn +104 meV. In such a sum each counts as positive where it favours this order. The model fades them out between 12 and 24 Å, and each sum is of the faded ones, though the chief couplings are given whole. Pairs that the crystal's symmetry relates have different couplings in this order, which no Heisenberg model on a rigid lattice would give. One cause may be that the order strains the cell, so that the pairs' lengths differ from those listed by up to 0.08 Å. The couplings are therefore averaged, and then add up to: Mn +24.6 meV. In the model, parallel spins lie 195 meV per spin above this order, with the structure held.", "Cooled in UppASD, the model ends in another collinear order, 88 meV per spin below this order. That gain is 87.7% of the cooled state's energy. In that state the Mn–Mn pairs at 2.48 Å that are opposed in this order have a mean cosine of −0.50, and the Mn–Mn pairs at 2.50 Å that are parallel in this order have a mean cosine of −0.33. That is for the averaged couplings. With those that were calculated, a small turn lowers this order's energy markedly, so a canted state or another order may lie lower.", "In a classical Monte Carlo (UppASD) the cooled state orders at 223 K, against 775 K in mean field. Since that state isn't the collinear order that was calculated, neither of its temperatures is given as a value. Couplings from small turns may not hold so far from the calculated order, so they suggest only that turning some spins would lower it.", "The response is on a k-mesh of 500 points, with a smearing of 0.1 eV.", "A metal's distant couplings converge slowly. In our test on 142 metals of up to 16 atoms, by the force theorem, a k-mesh 1.5 times as fine, with the couplings faded out by 36 Å, changed the mean-field temperature by a median 1%. It changed those stiffnesses and magnon speeds that we would give as values by a median 3%, and one in ten by over 14%, and it reversed the order's stability against small turns in 9 of the metals.", "The remaining notes are on the crystal's structure and ground state.", "In its magnetic order, a distortion strains the crystal by up to 0.5% and shifts atoms by up to 0.03 Å, which is averaged out in the structure that is given."]}, "run_times": {"this_property": ["r²SCAN single point (12 atoms, 96 k-points, spin-polarised, light settings): 31 s on 4 vCPUs (Intel Xeon).", "r²SCAN single point with exchange couplings (12 atoms, 500 k-points, spin-polarised): 40 min on 16 vCPUs (Intel Xeon).", "UppASD, classical Heisenberg Monte Carlo temperature scan with the model's ground state (8 spins and 10,656 couplings per cell, supercells of some thousands of spins): 10 min on 4 vCPUs (Intel Xeon).", "Together these used 11 vCPU-hours."]}}